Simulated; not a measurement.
{"formula": "Mg2Pd9Bi", "space_group": "P4/mmm", "property": "plasma frequency and Fermi velocity", "method": {"name": "r²SCAN", "program": "The DFT code and BoltzTraP2 26.3.1", "known_error": "In our tests on 28 metals, its plasma frequencies missed the measured ones by 13% in the median and were mostly too high, most of all in the magnets Fe and FeSn, at 1.7 and 2.6 times the measured."}, "notes": ["BoltzTraP2 interpolated the bands from 1734 irreducible k-points. The sums over the Fermi surface are at 300 K, without spin–orbit coupling. The plasma frequency is Drude's, unscreened. All electrons are taken to have one mean free path λ, which isn't calculated. Correlations that make electrons heavier are left out."], "structure": {"cell": {"a": 3.993, "c": 11.938}, "sites": [["Mg", "2g", 0, 0, 0.3403], ["Pd", "1c", 0.5, 0.5, 0], ["Pd", "2e", 0, 0.5, 0.5], ["Pd", "2h", 0.5, 0.5, 0.3379], ["Pd", "4i", 0, 0.5, 0.1764], ["Bi", "1a", 0, 0, 0]], "relaxed_in": "r²SCAN", "starting_structure": "a calculated one from the Alexandria database"}, "values": {"plasma_frequency_eV": 3.89, "rms_fermi_velocity_1e5_m_per_s": 3.32, "resistivity_times_mean_free_path_1e-16_ohm_m2": 13.6, "lowest_plasma_frequency_eV": 3.82, "highest_plasma_frequency_eV": 3.92, "resistivity_times_mean_free_path_along_best_axis_1e-16_ohm_m2": 12.7, "resistivity_times_mean_free_path_along_worst_axis_1e-16_ohm_m2": 14.1}, "ground_state": {"method": "r²SCAN", "program": "dft", "energy_above_hull_meV_per_atom": 11, "magnetic_order": "none"}, "notes_on_the_results": {"notes": ["The plasma frequency is 3.92 eV in the ab plane and 3.82 along c, with a root mean square of 3.89. On their own k-mesh, these sums have 0.83 states per eV and atom at the Fermi level.", "The resistivity times λ is 14.1 × 10⁻¹⁶ Ω m² in the ab plane and 12.7 along c, with a harmonic mean of 13.6."]}, "run_times": {"this_property": ["r²SCAN single point with band energies (12 atoms, 256 k-points, bands at 50 k-points): 25 s on 4 vCPUs (Intel Xeon).", "r²SCAN single point with band energies, 10 runs (12 atoms, 256 k-points): from 10 s (bands at 270 k-points) to 30 s (bands at 578 k-points) on 16 vCPUs (AMD EPYC), summing to 3.9 min.", "BoltzTraP2, band interpolation and Boltzmann transport, 5 runs (12 atoms, 8 bands): from 5 s (50 irreducible k-points) to 21 s (1,734 irreducible k-points) on 4 vCPUs (Intel Xeon), summing to 46 s.", "Together these used 67 vCPU-minutes."]}}